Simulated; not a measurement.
{"series": "Responses to fields and strains: AlN with 1 Li on cation sites and 2 X on cation sites, in a cell of 48 formula units, stress-free", "what_changes": "the element X", "about": "These values are gathered from the members' own records, and the series may have further members that aren't given here. A pair of members is compared in the methods that have both. The methods disagree on it if two put it in opposite orders, each by more than any stated margin, and it's otherwise too close to tell if one is within that margin. Signs are counted likewise. A percentage is null where the mean size is within the margin. Agreement between methods doesn't show that they're right.", "quantities": [{"quantity": "the wurtzite phase's static permittivity along c", "methods_and_checks": ["DFT, for one domain at 0 K, from structures that the learned potential PET-MAD proposed. Each functional has its own relaxations. Against measurements, the static permittivity of stress-free cells in r²SCAN+rVV10 had errors of −35 to +15% (9 values) in AlN and its alloys."], "members": [{"member": "Ti", "r²SCAN+rVV10": 9.9, "r²SCAN": 9.92, "PBEsol": 10.65, "LDA": 10.38, "HSE06": 9.88}, {"member": "Hf", "r²SCAN+rVV10": 9.84, "r²SCAN": 9.85, "PBEsol": 10.54, "LDA": 10.28, "HSE06": 9.86}, {"member": "Si", "r²SCAN+rVV10": 9.3, "r²SCAN": 9.32, "PBEsol": 9.97, "LDA": 9.71, "HSE06": 9.3}], "agreement": {"margin": 0.05, "all methods": {"on_each_member's_sign": {"agree": 3, "disagree": 0}, "on_each_pair's_order": {"agree": 2, "disagree": 0, "too_close_to_tell": 1}}, "r²SCAN against r²SCAN+rVV10": {"on_each_member's_sign": {"agree": 3, "disagree": 0}, "on_each_pair's_order": {"agree": 3, "disagree": 0}, "mean_difference": 0.0167, "mean_absolute_difference_as_percent_of_the_mean_size": 0.2, "mean_absolute_difference_in_changes_between_members_as_percent_of_their_mean_size": 1.7}, "PBEsol against r²SCAN+rVV10": {"on_each_member's_sign": {"agree": 3, "disagree": 0}, "on_each_pair's_order": {"agree": 3, "disagree": 0}, "mean_difference": 0.707, "mean_absolute_difference_as_percent_of_the_mean_size": 7.3, "mean_absolute_difference_in_changes_between_members_as_percent_of_their_mean_size": 13.3}, "LDA against r²SCAN+rVV10": {"on_each_member's_sign": {"agree": 3, "disagree": 0}, "on_each_pair's_order": {"agree": 3, "disagree": 0}, "mean_difference": 0.443, "mean_absolute_difference_as_percent_of_the_mean_size": 4.6, "mean_absolute_difference_in_changes_between_members_as_percent_of_their_mean_size": 11.7}, "HSE06 against r²SCAN+rVV10": {"on_each_member's_sign": {"agree": 3, "disagree": 0}, "on_each_pair's_order": {"agree": 2, "disagree": 0, "too_close_to_tell": 1}, "mean_difference": 0.0, "mean_absolute_difference_as_percent_of_the_mean_size": 0.1, "mean_absolute_difference_in_changes_between_members_as_percent_of_their_mean_size": 6.7}}}, {"quantity": "the wurtzite phase's e33, in C/m²", "methods_and_checks": ["DFT, for one domain at 0 K, from structures that the learned potential PET-MAD proposed. Each functional has its own relaxations. Against measurements, the constants e of stress-free cells in r²SCAN+rVV10 had errors of −13 to +24% (14 values) in AlN and its alloys."], "members": [{"member": "Ti", "r²SCAN+rVV10": 1.62, "r²SCAN": 1.57, "PBEsol": 1.72, "LDA": 1.79, "HSE06": 1.64}, {"member": "Hf", "r²SCAN+rVV10": 1.72, "r²SCAN": 1.66, "PBEsol": 1.8, "LDA": 1.88, "HSE06": 1.75}, {"member": "Si", "r²SCAN+rVV10": 1.52, "r²SCAN": 1.47, "PBEsol": 1.61, "LDA": 1.67, "HSE06": 1.54}], "agreement": {"margin": 0.015, "all methods": {"on_each_member's_sign": {"agree": 3, "disagree": 0}, "on_each_pair's_order": {"agree": 3, "disagree": 0}}, "r²SCAN against r²SCAN+rVV10": {"on_each_member's_sign": {"agree": 3, "disagree": 0}, "on_each_pair's_order": {"agree": 3, "disagree": 0}, "mean_difference": -0.0533, "mean_absolute_difference_as_percent_of_the_mean_size": 3.3, "mean_absolute_difference_in_changes_between_members_as_percent_of_their_mean_size": 5.0}, "PBEsol against r²SCAN+rVV10": {"on_each_member's_sign": {"agree": 3, "disagree": 0}, "on_each_pair's_order": {"agree": 3, "disagree": 0}, "mean_difference": 0.09, "mean_absolute_difference_as_percent_of_the_mean_size": 5.6, "mean_absolute_difference_in_changes_between_members_as_percent_of_their_mean_size": 10.0}, "LDA against r²SCAN+rVV10": {"on_each_member's_sign": {"agree": 3, "disagree": 0}, "on_each_pair's_order": {"agree": 3, "disagree": 0}, "mean_difference": 0.16, "mean_absolute_difference_as_percent_of_the_mean_size": 9.9, "mean_absolute_difference_in_changes_between_members_as_percent_of_their_mean_size": 10.0}, "HSE06 against r²SCAN+rVV10": {"on_each_member's_sign": {"agree": 3, "disagree": 0}, "on_each_pair's_order": {"agree": 3, "disagree": 0}, "mean_difference": 0.0233, "mean_absolute_difference_as_percent_of_the_mean_size": 1.4, "mean_absolute_difference_in_changes_between_members_as_percent_of_their_mean_size": 5.0}}}, {"quantity": "the wurtzite phase's d33 with its plane clamped, in pm/V", "methods_and_checks": ["DFT, for one domain at 0 K, from structures that the learned potential PET-MAD proposed. Each functional has its own relaxations. Against measurements, the constants d of stress-free cells in r²SCAN+rVV10 had errors of −22 to +28% (9 values) in AlN and its alloys."], "members": [{"member": "Ti", "r²SCAN+rVV10": 4.67, "r²SCAN": 4.51, "PBEsol": 5.39, "LDA": 5.39, "HSE06": 4.74}, {"member": "Hf", "r²SCAN+rVV10": 5.05, "r²SCAN": 4.89, "PBEsol": 5.79, "LDA": 5.77, "HSE06": 5.22}, {"member": "Si", "r²SCAN+rVV10": 4.06, "r²SCAN": 3.93, "PBEsol": 4.67, "LDA": 4.62, "HSE06": 4.16}], "agreement": {"margin": 0.05, "all methods": {"on_each_member's_sign": {"agree": 3, "disagree": 0}, "on_each_pair's_order": {"agree": 3, "disagree": 0}}, "r²SCAN against r²SCAN+rVV10": {"on_each_member's_sign": {"agree": 3, "disagree": 0}, "on_each_pair's_order": {"agree": 3, "disagree": 0}, "mean_difference": -0.15, "mean_absolute_difference_as_percent_of_the_mean_size": 3.3, "mean_absolute_difference_in_changes_between_members_as_percent_of_their_mean_size": 3.0}, "PBEsol against r²SCAN+rVV10": {"on_each_member's_sign": {"agree": 3, "disagree": 0}, "on_each_pair's_order": {"agree": 3, "disagree": 0}, "mean_difference": 0.69, "mean_absolute_difference_as_percent_of_the_mean_size": 15.0, "mean_absolute_difference_in_changes_between_members_as_percent_of_their_mean_size": 13.1}, "LDA against r²SCAN+rVV10": {"on_each_member's_sign": {"agree": 3, "disagree": 0}, "on_each_pair's_order": {"agree": 3, "disagree": 0}, "mean_difference": 0.667, "mean_absolute_difference_as_percent_of_the_mean_size": 14.5, "mean_absolute_difference_in_changes_between_members_as_percent_of_their_mean_size": 16.2}, "HSE06 against r²SCAN+rVV10": {"on_each_member's_sign": {"agree": 3, "disagree": 0}, "on_each_pair's_order": {"agree": 3, "disagree": 0}, "mean_difference": 0.113, "mean_absolute_difference_as_percent_of_the_mean_size": 2.5, "mean_absolute_difference_in_changes_between_members_as_percent_of_their_mean_size": 10.1}}}, {"quantity": "the wurtzite phase's thickness coupling kt², in %", "methods_and_checks": ["DFT, for one domain at 0 K, from structures that the learned potential PET-MAD proposed. Each functional has its own relaxations. Against measurements, the coupling of stress-free cells in r²SCAN+rVV10 had errors of −4 to +94% (7 values) in AlN and its alloys."], "members": [{"member": "Ti", "r²SCAN+rVV10": 8.0, "r²SCAN": 7.5, "PBEsol": 8.9, "LDA": 9.5, "HSE06": 8.2}, {"member": "Hf", "r²SCAN+rVV10": 9.1, "r²SCAN": 8.5, "PBEsol": 10.1, "LDA": 10.6, "HSE06": 9.5}, {"member": "Si", "r²SCAN+rVV10": 7.0, "r²SCAN": 6.6, "PBEsol": 7.8, "LDA": 8.2, "HSE06": 7.2}], "agreement": {"margin": 0.15, "all methods": {"on_each_member's_sign": {"agree": 3, "disagree": 0}, "on_each_pair's_order": {"agree": 3, "disagree": 0}}, "r²SCAN against r²SCAN+rVV10": {"on_each_member's_sign": {"agree": 3, "disagree": 0}, "on_each_pair's_order": {"agree": 3, "disagree": 0}, "mean_difference": -0.5, "mean_absolute_difference_as_percent_of_the_mean_size": 6.2, "mean_absolute_difference_in_changes_between_members_as_percent_of_their_mean_size": 9.5}, "PBEsol against r²SCAN+rVV10": {"on_each_member's_sign": {"agree": 3, "disagree": 0}, "on_each_pair's_order": {"agree": 3, "disagree": 0}, "mean_difference": 0.9, "mean_absolute_difference_as_percent_of_the_mean_size": 11.2, "mean_absolute_difference_in_changes_between_members_as_percent_of_their_mean_size": 9.5}, "LDA against r²SCAN+rVV10": {"on_each_member's_sign": {"agree": 3, "disagree": 0}, "on_each_pair's_order": {"agree": 3, "disagree": 0}, "mean_difference": 1.4, "mean_absolute_difference_as_percent_of_the_mean_size": 17.4, "mean_absolute_difference_in_changes_between_members_as_percent_of_their_mean_size": 14.3}, "HSE06 against r²SCAN+rVV10": {"on_each_member's_sign": {"agree": 3, "disagree": 0}, "on_each_pair's_order": {"agree": 3, "disagree": 0}, "mean_difference": 0.267, "mean_absolute_difference_as_percent_of_the_mean_size": 3.3, "mean_absolute_difference_in_changes_between_members_as_percent_of_their_mean_size": 9.5}}}, {"quantity": "the wurtzite phase's C33, in GPa", "methods_and_checks": ["DFT, for one domain at 0 K, from structures that the learned potential PET-MAD proposed. Each functional has its own relaxations. Against measurements, the stiffness of stress-free cells in r²SCAN+rVV10 had errors of −16 to +14% (19 values) in AlN and its alloys."], "members": [{"member": "Ti", "r²SCAN+rVV10": 348.0, "r²SCAN": 348.0, "PBEsol": 319.0, "LDA": 333.0, "HSE06": 345.0}, {"member": "Hf", "r²SCAN+rVV10": 340.0, "r²SCAN": 340.0, "PBEsol": 311.0, "LDA": 325.0, "HSE06": 335.0}, {"member": "Si", "r²SCAN+rVV10": 375.0, "r²SCAN": 375.0, "PBEsol": 345.0, "LDA": 361.0, "HSE06": 371.0}], "agreement": {"margin": 1.5, "all methods": {"on_each_member's_sign": {"agree": 3, "disagree": 0}, "on_each_pair's_order": {"agree": 3, "disagree": 0}}, "r²SCAN against r²SCAN+rVV10": {"on_each_member's_sign": {"agree": 3, "disagree": 0}, "on_each_pair's_order": {"agree": 3, "disagree": 0}, "mean_difference": 0.0, "mean_absolute_difference_as_percent_of_the_mean_size": 0.0, "mean_absolute_difference_in_changes_between_members_as_percent_of_their_mean_size": 0.0}, "PBEsol against r²SCAN+rVV10": {"on_each_member's_sign": {"agree": 3, "disagree": 0}, "on_each_pair's_order": {"agree": 3, "disagree": 0}, "mean_difference": -29.3, "mean_absolute_difference_as_percent_of_the_mean_size": 8.3, "mean_absolute_difference_in_changes_between_members_as_percent_of_their_mean_size": 2.9}, "LDA against r²SCAN+rVV10": {"on_each_member's_sign": {"agree": 3, "disagree": 0}, "on_each_pair's_order": {"agree": 3, "disagree": 0}, "mean_difference": -14.7, "mean_absolute_difference_as_percent_of_the_mean_size": 4.1, "mean_absolute_difference_in_changes_between_members_as_percent_of_their_mean_size": 2.9}, "HSE06 against r²SCAN+rVV10": {"on_each_member's_sign": {"agree": 3, "disagree": 0}, "on_each_pair's_order": {"agree": 3, "disagree": 0}, "mean_difference": -4.0, "mean_absolute_difference_as_percent_of_the_mean_size": 1.1, "mean_absolute_difference_in_changes_between_members_as_percent_of_their_mean_size": 5.7}}}]}